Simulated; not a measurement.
{"series": "Selective deposition: a molecule's loss from a layer of Hthd [2,2,6,6-tetramethyl-3,5-heptanedione (enol)] on amorphous SiO₂ with 4.1 OH per nm², by each co-reactant", "what_changes": "the co-reactant", "about": "These values are gathered from the members' own records, and the series may have further members that aren't given here. A pair of members is compared in the methods that have both. The methods disagree on it if two put it in opposite orders, each by more than any stated margin, and it's otherwise too close to tell if one is within that margin. Signs are counted likewise. A percentage is null where the mean size is within the margin. Agreement between methods doesn't show that they're right.", "quantities": [{"quantity": "the energy of the fastest reaction's top, from the reactants, in eV", "methods_and_checks": ["Each member is the first loss from one small, full layer, of a molecule from its better-held half (or of the nearest pairs, for a disulfide). A molecule's going back as it came is left out of the losses by heat. Which sorts were searched depends on what lies near those molecules, such as a proton of the face's, so a difference between members may be their packings' doing. A lower path, or another reaction altogether, may exist. Plane-wave PAW DFT on slabs in the DFT code. Learned potentials proposed the structures, r²SCAN+rVV10 converged them, and any other method is a single point on those. Energies have no zero-point terms. The fastest of the searched reactions is taken for each member, by transition-state theory at 250 °C and 10 Pa, so its sort can change along the series. No rate can exceed the gas's collisions with a site. A star marks what is bound to the surface, and an amorphous face is one small patch, whose sites may not be typical. A product can fall back until its by-product leaves, or until a further step uses it up, which is assumed to take a second. An H atom that splits off an arriving molecule on a metal is assumed not to return. This method's transition states missed our check against measurements: r²SCAN+rVV10 put 18 of 19, mostly of small molecules on silicon and metals, lower against the gas than experiments do, and was off by 0.38 eV on average (76% of their mean size, or 3.7 decades in a rate at 250 °C), and rev-vdW-DF2 by 0.30 eV (59%). A second check judged r²SCAN+rVV10's mean errors by pass marks that we fixed beforehand. Its measurements are mostly of small molecules, and its desorptions mostly of weakly bound ones, near 200 K. The 55 free-energy barriers to desorption from metals were 22% off, mostly too high, which passes, but is no better than guessing one value for all (rev-vdW-DF2 was 30% off, mostly too low, and misses). Without Au and Ag r²SCAN+rVV10's error is 32%, which would miss. The 31 on bare oxides and graphite were 18% off, which passes (rev-vdW-DF2 was 29% off, and misses). The 20 prefactors of desorption were 1.5 decades off, mostly too high, which only just passes, but is no better than guessing one value for all. The 16 free-energy barriers to a first reaction on metals were 26% off, mostly too low, which misses (rev-vdW-DF2 was 26% off, mostly too low, and misses). The 14 free-energy barriers to a layer's decomposition on metals were 51% off, mostly too high, which misses, and is no better than guessing one value for all (rev-vdW-DF2 was 50% off, and misses). The worst was four times too high, in a perfect layer that left its fragments no free site, and 3 more layers gave no value. The 10 chances that a precursor reacts at a collision were 4.2 decades off, too high in 8, which misses, and is no better than guessing one value for all (rev-vdW-DF2 was 4.0 decades off, too high in 8, and misses). About half of those references are our estimates from the dose that saturates a face, whereas the calculation is for its best site. The 12 chances that H₂ or CH₄ reacts at a collision with a metal were 1.6 decades off, too high in 12, which passes (rev-vdW-DF2 was 1.0 decades off, too high in 10, and passes). The 43 full layers' densities were 27% off, which misses. On metals the outcome was right for 42 of 43 molecules that react on heating, and 18 of 27 that leave whole, which misses. Another 5 of its slowest cases hadn't ended. No rate was checked for a precursor of Mo, Ru or Hf, on a native oxide, or for any precursor on a layer. These are calculated steps on ideal slabs, and no forecast of whether or where a film grows, even where the methods agree. A rule that we built on such steps called 22 of 50 published cases of selective deposition rightly (44%), where always saying “no selectivity” gets 25."], "members": [{"member": "H₂ [hydrogen]", "note": "C₁₁H₁₉O₂* + H₂ → Hthd + H*. The layer is crowded, in that its weakest molecule gains up to 0.5 eV less than a lone one in r²SCAN+rVV10. Any one molecule's loss can relieve that, so a fast loss may only thin the layer.", "r²SCAN+rVV10": 1.88, "rev-vdW-DF2": 1.82, "optB88-vdW": 1.87, "HSE06-D3(BJ)": 1.86, "ωB97M-V": 2.05}, {"member": "H₂O [water]", "note": "C₁₁H₁₉O₂* + H₂O → Hthd + OH*. The layer is crowded, in that its weakest molecule gains up to 0.5 eV less than a lone one in r²SCAN+rVV10. Any one molecule's loss can relieve that, so a fast loss may only thin the layer.", "r²SCAN+rVV10": 0.72, "rev-vdW-DF2": 0.76, "optB88-vdW": 0.75, "HSE06-D3(BJ)": 0.88, "ωB97M-V": 0.92}], "agreement": {"margin": 0.03, "all methods": {"on_each_member's_sign": {"agree": 2, "disagree": 0}, "on_each_pair's_order": {"agree": 1, "disagree": 0}}, "rev-vdW-DF2 against r²SCAN+rVV10": {"on_each_member's_sign": {"agree": 2, "disagree": 0}, "on_each_pair's_order": {"agree": 1, "disagree": 0}, "mean_difference": -0.01, "mean_absolute_difference_as_percent_of_the_mean_size": 3.8, "mean_absolute_difference_in_changes_between_members_as_percent_of_their_mean_size": 8.6}, "optB88-vdW against r²SCAN+rVV10": {"on_each_member's_sign": {"agree": 2, "disagree": 0}, "on_each_pair's_order": {"agree": 1, "disagree": 0}, "mean_difference": 0.01, "mean_absolute_difference_as_percent_of_the_mean_size": 1.5, "mean_absolute_difference_in_changes_between_members_as_percent_of_their_mean_size": 3.4}, "HSE06-D3(BJ) against r²SCAN+rVV10": {"on_each_member's_sign": {"agree": 2, "disagree": 0}, "on_each_pair's_order": {"agree": 1, "disagree": 0}, "mean_difference": 0.07, "mean_absolute_difference_as_percent_of_the_mean_size": 6.9, "mean_absolute_difference_in_changes_between_members_as_percent_of_their_mean_size": 15.5}, "ωB97M-V against r²SCAN+rVV10": {"on_each_member's_sign": {"agree": 2, "disagree": 0}, "on_each_pair's_order": {"agree": 1, "disagree": 0}, "mean_difference": 0.185, "mean_absolute_difference_as_percent_of_the_mean_size": 14.2, "mean_absolute_difference_in_changes_between_members_as_percent_of_their_mean_size": 2.6}}}, {"quantity": "the fastest reaction's barrier from the bound molecule, in eV", "methods_and_checks": ["Each member is the first loss from one small, full layer, of a molecule from its better-held half (or of the nearest pairs, for a disulfide). A molecule's going back as it came is left out of the losses by heat. Which sorts were searched depends on what lies near those molecules, such as a proton of the face's, so a difference between members may be their packings' doing. A lower path, or another reaction altogether, may exist. Plane-wave PAW DFT on slabs in the DFT code. Learned potentials proposed the structures, r²SCAN+rVV10 converged them, and any other method is a single point on those. Energies have no zero-point terms. The fastest of the searched reactions is taken for each member, by transition-state theory at 250 °C and 10 Pa, so its sort can change along the series. No rate can exceed the gas's collisions with a site. A star marks what is bound to the surface, and an amorphous face is one small patch, whose sites may not be typical. A product can fall back until its by-product leaves, or until a further step uses it up, which is assumed to take a second. An H atom that splits off an arriving molecule on a metal is assumed not to return. This method's transition states missed our check against measurements: r²SCAN+rVV10 put 18 of 19, mostly of small molecules on silicon and metals, lower against the gas than experiments do, and was off by 0.38 eV on average (76% of their mean size, or 3.7 decades in a rate at 250 °C), and rev-vdW-DF2 by 0.30 eV (59%). A second check judged r²SCAN+rVV10's mean errors by pass marks that we fixed beforehand. Its measurements are mostly of small molecules, and its desorptions mostly of weakly bound ones, near 200 K. The 55 free-energy barriers to desorption from metals were 22% off, mostly too high, which passes, but is no better than guessing one value for all (rev-vdW-DF2 was 30% off, mostly too low, and misses). Without Au and Ag r²SCAN+rVV10's error is 32%, which would miss. The 31 on bare oxides and graphite were 18% off, which passes (rev-vdW-DF2 was 29% off, and misses). The 20 prefactors of desorption were 1.5 decades off, mostly too high, which only just passes, but is no better than guessing one value for all. The 16 free-energy barriers to a first reaction on metals were 26% off, mostly too low, which misses (rev-vdW-DF2 was 26% off, mostly too low, and misses). The 14 free-energy barriers to a layer's decomposition on metals were 51% off, mostly too high, which misses, and is no better than guessing one value for all (rev-vdW-DF2 was 50% off, and misses). The worst was four times too high, in a perfect layer that left its fragments no free site, and 3 more layers gave no value. The 10 chances that a precursor reacts at a collision were 4.2 decades off, too high in 8, which misses, and is no better than guessing one value for all (rev-vdW-DF2 was 4.0 decades off, too high in 8, and misses). About half of those references are our estimates from the dose that saturates a face, whereas the calculation is for its best site. The 12 chances that H₂ or CH₄ reacts at a collision with a metal were 1.6 decades off, too high in 12, which passes (rev-vdW-DF2 was 1.0 decades off, too high in 10, and passes). The 43 full layers' densities were 27% off, which misses. On metals the outcome was right for 42 of 43 molecules that react on heating, and 18 of 27 that leave whole, which misses. Another 5 of its slowest cases hadn't ended. No rate was checked for a precursor of Mo, Ru or Hf, on a native oxide, or for any precursor on a layer. These are calculated steps on ideal slabs, and no forecast of whether or where a film grows, even where the methods agree. A rule that we built on such steps called 22 of 50 published cases of selective deposition rightly (44%), where always saying “no selectivity” gets 25."], "members": [{"member": "H₂ [hydrogen]", "note": "C₁₁H₁₉O₂* + H₂ → Hthd + H*. The layer is crowded, in that its weakest molecule gains up to 0.5 eV less than a lone one in r²SCAN+rVV10. Any one molecule's loss can relieve that, so a fast loss may only thin the layer.", "r²SCAN+rVV10": 1.95, "rev-vdW-DF2": 1.88, "optB88-vdW": 1.97, "HSE06-D3(BJ)": 1.93, "ωB97M-V": 2.16}, {"member": "H₂O [water]", "note": "C₁₁H₁₉O₂* + H₂O → Hthd + OH*. The layer is crowded, in that its weakest molecule gains up to 0.5 eV less than a lone one in r²SCAN+rVV10. Any one molecule's loss can relieve that, so a fast loss may only thin the layer.", "r²SCAN+rVV10": 1.23, "rev-vdW-DF2": 1.16, "optB88-vdW": 1.21, "HSE06-D3(BJ)": 1.24, "ωB97M-V": 1.36}], "agreement": {"margin": 0.03, "all methods": {"on_each_member's_sign": {"agree": 2, "disagree": 0}, "on_each_pair's_order": {"agree": 1, "disagree": 0}}, "rev-vdW-DF2 against r²SCAN+rVV10": {"on_each_member's_sign": {"agree": 2, "disagree": 0}, "on_each_pair's_order": {"agree": 1, "disagree": 0}, "mean_difference": -0.07, "mean_absolute_difference_as_percent_of_the_mean_size": 4.4, "mean_absolute_difference_in_changes_between_members_as_percent_of_their_mean_size": 0.0}, "optB88-vdW against r²SCAN+rVV10": {"on_each_member's_sign": {"agree": 2, "disagree": 0}, "on_each_pair's_order": {"agree": 1, "disagree": 0}, "mean_difference": 0.0, "mean_absolute_difference_as_percent_of_the_mean_size": 1.3, "mean_absolute_difference_in_changes_between_members_as_percent_of_their_mean_size": 5.6}, "HSE06-D3(BJ) against r²SCAN+rVV10": {"on_each_member's_sign": {"agree": 2, "disagree": 0}, "on_each_pair's_order": {"agree": 1, "disagree": 0}, "mean_difference": -0.005, "mean_absolute_difference_as_percent_of_the_mean_size": 0.9, "mean_absolute_difference_in_changes_between_members_as_percent_of_their_mean_size": 4.2}, "ωB97M-V against r²SCAN+rVV10": {"on_each_member's_sign": {"agree": 2, "disagree": 0}, "on_each_pair's_order": {"agree": 1, "disagree": 0}, "mean_difference": 0.17, "mean_absolute_difference_as_percent_of_the_mean_size": 10.7, "mean_absolute_difference_in_changes_between_members_as_percent_of_their_mean_size": 11.1}}}, {"quantity": "the fastest reaction's effective free-energy barrier G at 250 °C and 10 Pa, in eV, such that its rate for a site is (kT/h) exp(−G/kT)", "methods_and_checks": ["Each member is the first loss from one small, full layer, of a molecule from its better-held half (or of the nearest pairs, for a disulfide). A molecule's going back as it came is left out of the losses by heat. Which sorts were searched depends on what lies near those molecules, such as a proton of the face's, so a difference between members may be their packings' doing. A lower path, or another reaction altogether, may exist. Plane-wave PAW DFT on slabs in the DFT code. Learned potentials proposed the structures, r²SCAN+rVV10 converged them, and any other method is a single point on those. Energies have no zero-point terms. The fastest of the searched reactions is taken for each member, by transition-state theory at 250 °C and 10 Pa, so its sort can change along the series. No rate can exceed the gas's collisions with a site. A star marks what is bound to the surface, and an amorphous face is one small patch, whose sites may not be typical. A product can fall back until its by-product leaves, or until a further step uses it up, which is assumed to take a second. An H atom that splits off an arriving molecule on a metal is assumed not to return. This method's transition states missed our check against measurements: r²SCAN+rVV10 put 18 of 19, mostly of small molecules on silicon and metals, lower against the gas than experiments do, and was off by 0.38 eV on average (76% of their mean size, or 3.7 decades in a rate at 250 °C), and rev-vdW-DF2 by 0.30 eV (59%). A second check judged r²SCAN+rVV10's mean errors by pass marks that we fixed beforehand. Its measurements are mostly of small molecules, and its desorptions mostly of weakly bound ones, near 200 K. The 55 free-energy barriers to desorption from metals were 22% off, mostly too high, which passes, but is no better than guessing one value for all (rev-vdW-DF2 was 30% off, mostly too low, and misses). Without Au and Ag r²SCAN+rVV10's error is 32%, which would miss. The 31 on bare oxides and graphite were 18% off, which passes (rev-vdW-DF2 was 29% off, and misses). The 20 prefactors of desorption were 1.5 decades off, mostly too high, which only just passes, but is no better than guessing one value for all. The 16 free-energy barriers to a first reaction on metals were 26% off, mostly too low, which misses (rev-vdW-DF2 was 26% off, mostly too low, and misses). The 14 free-energy barriers to a layer's decomposition on metals were 51% off, mostly too high, which misses, and is no better than guessing one value for all (rev-vdW-DF2 was 50% off, and misses). The worst was four times too high, in a perfect layer that left its fragments no free site, and 3 more layers gave no value. The 10 chances that a precursor reacts at a collision were 4.2 decades off, too high in 8, which misses, and is no better than guessing one value for all (rev-vdW-DF2 was 4.0 decades off, too high in 8, and misses). About half of those references are our estimates from the dose that saturates a face, whereas the calculation is for its best site. The 12 chances that H₂ or CH₄ reacts at a collision with a metal were 1.6 decades off, too high in 12, which passes (rev-vdW-DF2 was 1.0 decades off, too high in 10, and passes). The 43 full layers' densities were 27% off, which misses. On metals the outcome was right for 42 of 43 molecules that react on heating, and 18 of 27 that leave whole, which misses. Another 5 of its slowest cases hadn't ended. No rate was checked for a precursor of Mo, Ru or Hf, on a native oxide, or for any precursor on a layer. These are calculated steps on ideal slabs, and no forecast of whether or where a film grows, even where the methods agree. A rule that we built on such steps called 22 of 50 published cases of selective deposition rightly (44%), where always saying “no selectivity” gets 25."], "members": [{"member": "H₂ [hydrogen]", "note": "C₁₁H₁₉O₂* + H₂ → Hthd + H*. In r²SCAN+rVV10 that rate is 10^-16.4 s⁻¹. The layer is crowded, in that its weakest molecule gains up to 0.5 eV less than a lone one in r²SCAN+rVV10. Any one molecule's loss can relieve that, so a fast loss may only thin the layer.", "r²SCAN+rVV10": 3.05, "rev-vdW-DF2": 2.99, "optB88-vdW": 3.05, "HSE06-D3(BJ)": 3.04, "ωB97M-V": 3.23}, {"member": "H₂O [water]", "note": "C₁₁H₁₉O₂* + H₂O → Hthd + OH*. In r²SCAN+rVV10 that rate is 10^-6.5 s⁻¹. The layer is crowded, in that its weakest molecule gains up to 0.5 eV less than a lone one in r²SCAN+rVV10. Any one molecule's loss can relieve that, so a fast loss may only thin the layer.", "r²SCAN+rVV10": 2.03, "rev-vdW-DF2": 2.07, "optB88-vdW": 2.05, "HSE06-D3(BJ)": 2.18, "ωB97M-V": 2.23}], "agreement": {"margin": 0.05, "all methods": {"on_each_member's_sign": {"agree": 2, "disagree": 0}, "on_each_pair's_order": {"agree": 1, "disagree": 0}}, "rev-vdW-DF2 against r²SCAN+rVV10": {"on_each_member's_sign": {"agree": 2, "disagree": 0}, "on_each_pair's_order": {"agree": 1, "disagree": 0}, "mean_difference": -0.01, "mean_absolute_difference_as_percent_of_the_mean_size": 2.0, "mean_absolute_difference_in_changes_between_members_as_percent_of_their_mean_size": 9.8}, "optB88-vdW against r²SCAN+rVV10": {"on_each_member's_sign": {"agree": 2, "disagree": 0}, "on_each_pair's_order": {"agree": 1, "disagree": 0}, "mean_difference": 0.01, "mean_absolute_difference_as_percent_of_the_mean_size": 0.4, "mean_absolute_difference_in_changes_between_members_as_percent_of_their_mean_size": 2.0}, "HSE06-D3(BJ) against r²SCAN+rVV10": {"on_each_member's_sign": {"agree": 2, "disagree": 0}, "on_each_pair's_order": {"agree": 1, "disagree": 0}, "mean_difference": 0.07, "mean_absolute_difference_as_percent_of_the_mean_size": 3.1, "mean_absolute_difference_in_changes_between_members_as_percent_of_their_mean_size": 15.7}, "ωB97M-V against r²SCAN+rVV10": {"on_each_member's_sign": {"agree": 2, "disagree": 0}, "on_each_pair's_order": {"agree": 1, "disagree": 0}, "mean_difference": 0.19, "mean_absolute_difference_as_percent_of_the_mean_size": 7.5, "mean_absolute_difference_in_changes_between_members_as_percent_of_their_mean_size": 2.0}}}]}